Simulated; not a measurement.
{"formula": "AcVO3", "space_group": "Imma", "property": "refractive index and optical absorption", "method": {"name": "r²SCAN+U by independent particles, moved to HSE06's gap, without excitons, local fields, phonons or spin–orbit coupling", "program": "dft", "known_error": "We have no test on magnets, and in our tests on 54 other crystals with direct gaps over 1.2 eV, it missed the refractive index measured below the gap by 3% on average."}, "notes": ["The onsets share the error of HSE06's gap. In our tests on seven magnetic oxides of Ti or V, HSE06's gap was 0.9 to 2.2 eV wider than the measured one.", "The remaining notes are on the crystal's structure and ground state.", "In our tests on oxides, the gap in r²SCAN with a U missed measured ones by 0.5 eV on average, and was about as often too wide as too narrow.", "r²SCAN+U can choose the wrong magnetic order, or give one to a crystal that really has none."], "caution": "Some of these results are doubtful; see the notes after them.", "values": {"refractive_index_at_long_wavelengths": 2.27, "electronic_permittivity": 5.13, "refractive_index_at_589_nm": 2.42, "refractive_index_at_589_nm_by_polarisation": {"along a": 2.5, "along b": 2.19, "along c": 2.56}, "birefringence_at_long_wavelengths": 0.199, "birefringence_at_589_nm": 0.368, "abbe_number": null, "onset_of_direct_absorption_at_1_per_μm_eV": 2.7, "onset_above_band_gap_eV": 0.05, "onset_of_direct_absorption_at_10_per_μm_eV": 2.84, "direct_absorption_at_589_nm_per_μm": 0, "efficiency_of_an_ideal_solar_cell_0.5_μm_thick_by_direct_absorption_percent": 8.3}, "structure": {"cell": {"a": 5.557, "b": 8.036, "c": 5.662}, "sites": [["Ac", "4e", 0, 0.25, 0.5], ["V", "4a", 0, 0, 0], ["O", "4e", 0, 0.25, 0.9476], ["O", "8g", 0.25, 0.0291, 0.25]], "relaxed_in": "r²SCAN+U (U = 1 eV on V)", "starting_structure": "a calculated one from the Alexandria database"}, "ground_state": {"method": "r²SCAN+U", "program": "dft", "energy_above_hull_meV_per_atom": 0, "magnetic_order": "antiferromagnetic"}, "notes_on_the_results": {"notes": ["Every transition is moved up by 1.48 eV, which makes the least direct gap 2.70 eV, as in HSE06. The band gap in HSE06 is 2.65 eV, and without phonons nothing is absorbed between the two.", "The transition across r²SCAN+U's least direct gap is weak: its Kane energy 2|p|²/m is 0.03 eV, as a mean over polarisations (0.10 along a, 0.00 along b and 0.00 along c). No transition at that point up to 3.0 eV higher has a mean Kane energy of 1 eV.", "Some polarisation reaches 1 per μm at 2.70 eV, and at 3.47 eV all of them do, a spread of 0.77 eV. By axis, it is first reached at 2.70 eV along a, 3.47 eV along b and 2.72 eV along c.", "Up to 10 eV, the mean ε₂, smoothed by 0.1 eV, has peaks of 6.0 at 3.1 eV, 1.1 at 4.3 eV, 2.2 at 5.9 eV and 5.5 at 8.3 eV.", "The mean index rises by 0.2533 from 656 to 486 nm, for an Abbe number of 5.6, which doesn't count, since the crystal absorbs at or near those wavelengths.", "Sunlight (AM1.5G) offers 4.5 mA/cm² above the band gap of 2.65 eV, of which a film 500 nm thick on a mirror, with no reflection at its front, absorbs 3.8 by direct transitions. With only the radiative loss of a perfect absorber with that gap, a film's efficiency would be 8.3%. That is as uncertain as the absorption near the edge.", "The shift exceeds the gap that it corrects, so the strength of the absorption near the edge is uncertain. Where that absorption is strong, the index is uncertain too, even at long wavelengths. In a magnet one shift for all transitions is crude, and those within an ion's own shell, which colour many such crystals, are missing."]}, "run_times": {"this_property": ["HSE06 single point with band energies (20 atoms, 36 k-points, bands at 9 k-points, spin-polarised): 76 s on 32 vCPUs (Intel Xeon).", "r²SCAN+U single point with independent-particle optics, 2 runs (20 atoms, 192 k-points, spin-polarised): 54 s (1 k-point for the optics, 94 empty bands) and 17 min (125 empty bands, k·p interpolation between the k-points) on 16 vCPUs.", "Together these used 5.5 vCPU-hours."]}}